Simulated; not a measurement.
{"formula": "SrPd9Pt3", "space_group": "C2/m", "property": "optical response and colour of a metal", "method": {"name": "r²SCAN", "program": "dft", "known_error": "In our tests on 21 metals, its reflectance near 633 nm missed the measured one by 4 percentage points in the median, but by 19 to 28 in copper, TiN and AuAl₂, and in an earlier test by 38 in VN."}, "notes": ["The spectrum is that of independent particles, without local fields or spin–orbit coupling. The free electrons' damping isn't calculated, but taken as 0.1 eV. The transitions between bands are smeared by 0.1 eV, and their lifetimes, which would smooth peaks and dips, are left out.", "A reflectance is a flat surface's at normal incidence, and the colour is that of its mirror reflection in daylight. They and ε are means over polarisations. The film is free-standing and has that mean ε, and the sunlight is AM1.5G. The sphere is far smaller than the wavelength, and a value for a range is a mean over photon energy.", "The lowest plasmon is taken as the first energy at which ε₁ rises through zero with an ε₂ under 2, or under 5 if that zero is sharp. The strongest peak of energy loss can lie far higher."], "structure": {"cell": {"a": 5.268, "b": 12.868, "c": 6.938, "beta": 112.05}, "sites": [["Sr", "2a", 0, 0, 0], ["Pd", "2d", 0, 0.5, 0.5], ["Pd", "8j", 0.1121, 0.3882, 0.224], ["Pd", "8j", 0.171, 0.1758, 0.3513], ["Pt", "2c", 0, 0, 0.5], ["Pt", "4e", 0.25, 0.25, 0]], "relaxed_in": "r²SCAN", "starting_structure": "a calculated one from the Alexandria database"}, "values": {"unscreened_plasma_energy_of_free_electrons_eV": 3.53, "least_unscreened_plasma_energy_over_polarisations_eV": 3.0, "polarisation_of_plasmon_and_onset": "in the direction in which the crystal conducts best", "lowest_plasmon_eV": 7.87, "interband_onset_eV": null, "reflectance_percent": {"450 nm": 60, "550 nm": 62, "633 nm": 65, "650 nm": 66}, "permittivity_at_633_nm": {"ε1": -10, "ε2": 19}, "interband_ε2": {"0.5 eV": 132, "0.75 eV": 74, "1 eV": 50, "1.25 eV": 35, "1.5 eV": 28, "2 eV": 18, "3 eV": 11, "5 eV": 5.3}, "plasmonic_quality_−ε1/ε2_at_633_nm": 0.56, "colour_CIELAB": {"L*": 83, "a*": 1, "b*": 2, "C*": 2}, "sunlight_absorbed_by_an_opaque_piece_percent": 30, "daylight_through_a_10_nm_film_percent": 24, "width_of_hyperbolic_range_eV": 0.0, "absorption_of_a_small_sphere_in_water_um2_per_um3": {"400 to 700 nm": 17, "700 to 1350 nm": 3.7}, "mean_interband_ε2_from_800_to_2500_nm": 57}, "ground_state": {"method": "r²SCAN", "program": "dft", "energy_above_hull_meV_per_atom": 57, "magnetic_order": "none"}, "notes_on_the_results": {"notes": ["The free electrons' plasma energy is 3.53 eV (4.3 at 6° from a, 3.1 nearly perpendicular to the ab plane and 3.0 along b). The plasmon is given for light polarised in the direction in which the crystal conducts best. With the transitions between bands, the lowest plasmon lies at 7.87 eV, where that polarisation's ε₁ rises through zero and ε₂, with the free electrons' part, is 1.7.", "For light polarised in the direction in which the crystal conducts best, the ε₂ of the transitions between bands is already over 1 at 0.3 eV, the lowest energy that is looked at, so no onset is given. A clear window, in which it stays under 1 just above the plasmon, is looked for only where the plasmon lies under 5 eV.", "At 633 nm, depending on the polarisation, the reflectance runs from 63 to 69%, a contrast of 6 points.", "The absorption of a small sphere of it in water has no strong, clear peak between 0.5 and 5 eV, but rises to 100 μm² per μm³ by 5 eV. The sphere's plasmon needs ε₁ near −3.5 and a small ε₂.", "From 7.54 eV to 7.87 eV, ε₁ is negative for one polarisation and positive for another. But to count as hyperbolic it has to be larger in size than ε₂ in both, and no such range is 0.05 eV wide. Within that stretch it comes nearest at 7.66 eV, where ε is −0.14 + 1.7i nearly perpendicular to the bc plane and 0.14 + 1.8i along b."]}, "run_times": {"this_property": ["r²SCAN single point with independent-particle optics (13 atoms, 320 k-points, 245 bands, k·p interpolation between the k-points): 2.5 min on 16 vCPUs (Intel Xeon)."]}}